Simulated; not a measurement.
{"series": "surface segregation, as the crystal changes (dopant: Pb; face: (001)-2×1; cover: none; strain: strained by −3.0% in its plane)", "what_changes": "the crystal", "about": "These values are gathered from the members' own records, and the series may have further members that aren't given here. A pair of members is compared in the methods that have both. The methods disagree on it if two put it in opposite orders, each by more than any stated margin, and it's otherwise too close to tell if one is within that margin. Signs are counted likewise. A percentage is null where the mean size is within the margin. Agreement between methods doesn't show that they're right.", "quantities": [{"quantity": "the segregation energy from a deep layer to the lowest site in the outermost layer of the atoms that it replaces, with any cover left in place, in eV", "methods_and_checks": ["Plane-wave PAW DFT on slabs in the DFT code, with no zero-point terms. The structures were relaxed with r²SCAN+rVV10, and any other method is a single point on those. This sort of step missed our check against measurements. Against 6 measured segregation enthalpies on Si(001) and Ge(001), r²SCAN+rVV10 was off by 0.29 eV on average (53% of their mean size), and too low in 4. On the same structures the error was 0.30 eV (53%) in HSE06-D3(BJ), 0.26 eV (47%) in rev-vdW-DF2, 0.28 eV (51%) in RPBE. Of 9 differences over 0.3 eV between those cases, r²SCAN+rVV10 had the right sign in 8, and was off by 0.39 eV (72%) on average. The references are all one laboratory's, from growth that may not have reached equilibrium, and no compound was checked. RPBE has no dispersion term, so can put a state that dispersion binds, as it does a large adsorbed molecule, far too high. The methods' agreement is therefore also counted without it. "], "members": [{"member": "Ge, in a cell of four dimers", "note": "Its own record lists a doubt.", "r²SCAN+rVV10": -1.4, "HSE06-D3(BJ)": -1.3, "rev-vdW-DF2": -1.34, "RPBE": -1.41}, {"member": "Si", "r²SCAN+rVV10": -1.96, "HSE06-D3(BJ)": -1.87, "rev-vdW-DF2": -2.04, "RPBE": -2.12}], "agreement": {"margin": 0.03, "all methods but RPBE": {"on_each_member's_sign": {"agree": 2, "disagree": 0}, "on_each_pair's_order": {"agree": 1, "disagree": 0}}, "all methods": {"on_each_member's_sign": {"agree": 2, "disagree": 0}, "on_each_pair's_order": {"agree": 1, "disagree": 0}}, "HSE06-D3(BJ) against r²SCAN+rVV10": {"on_each_member's_sign": {"agree": 2, "disagree": 0}, "on_each_pair's_order": {"agree": 1, "disagree": 0}, "mean_difference": 0.095, "mean_absolute_difference_as_percent_of_the_mean_size": 5.7, "mean_absolute_difference_in_changes_between_members_as_percent_of_their_mean_size": 1.8}, "rev-vdW-DF2 against r²SCAN+rVV10": {"on_each_member's_sign": {"agree": 2, "disagree": 0}, "on_each_pair's_order": {"agree": 1, "disagree": 0}, "mean_difference": -0.01, "mean_absolute_difference_as_percent_of_the_mean_size": 4.2, "mean_absolute_difference_in_changes_between_members_as_percent_of_their_mean_size": 25.0}, "RPBE against r²SCAN+rVV10": {"on_each_member's_sign": {"agree": 2, "disagree": 0}, "on_each_pair's_order": {"agree": 1, "disagree": 0}, "mean_difference": -0.085, "mean_absolute_difference_as_percent_of_the_mean_size": 5.1, "mean_absolute_difference_in_changes_between_members_as_percent_of_their_mean_size": 26.8}}}, {"quantity": "the segregation energy from a deep layer to the lowest site in the second outermost layer of the atoms that it replaces, with any cover left in place, in eV", "methods_and_checks": ["Plane-wave PAW DFT on slabs in the DFT code, with no zero-point terms. The structures were relaxed with r²SCAN+rVV10, and any other method is a single point on those. This sort of step missed our check against measurements. Against 6 measured segregation enthalpies on Si(001) and Ge(001), r²SCAN+rVV10 was off by 0.29 eV on average (53% of their mean size), and too low in 4. On the same structures the error was 0.30 eV (53%) in HSE06-D3(BJ), 0.26 eV (47%) in rev-vdW-DF2, 0.28 eV (51%) in RPBE. Of 9 differences over 0.3 eV between those cases, r²SCAN+rVV10 had the right sign in 8, and was off by 0.39 eV (72%) on average. The references are all one laboratory's, from growth that may not have reached equilibrium, and no compound was checked. RPBE has no dispersion term, so can put a state that dispersion binds, as it does a large adsorbed molecule, far too high. The methods' agreement is therefore also counted without it. "], "members": [{"member": "Ge, in a cell of four dimers", "note": "Its own record lists a doubt.", "r²SCAN+rVV10": -0.59, "HSE06-D3(BJ)": -0.41, "rev-vdW-DF2": -0.68, "RPBE": -0.69}, {"member": "Si", "r²SCAN+rVV10": -0.64, "HSE06-D3(BJ)": -0.44, "rev-vdW-DF2": -0.74, "RPBE": -0.78}], "agreement": {"margin": 0.03, "all methods but RPBE": {"on_each_member's_sign": {"agree": 2, "disagree": 0}, "on_each_pair's_order": {"agree": 0, "disagree": 0, "too_close_to_tell": 1}}, "all methods": {"on_each_member's_sign": {"agree": 2, "disagree": 0}, "on_each_pair's_order": {"agree": 0, "disagree": 0, "too_close_to_tell": 1}}, "HSE06-D3(BJ) against r²SCAN+rVV10": {"on_each_member's_sign": {"agree": 2, "disagree": 0}, "on_each_pair's_order": {"agree": 0, "disagree": 0, "too_close_to_tell": 1}, "mean_difference": 0.19, "mean_absolute_difference_as_percent_of_the_mean_size": 30.9, "mean_absolute_difference_in_changes_between_members_as_percent_of_their_mean_size": 40.0}, "rev-vdW-DF2 against r²SCAN+rVV10": {"on_each_member's_sign": {"agree": 2, "disagree": 0}, "on_each_pair's_order": {"agree": 1, "disagree": 0}, "mean_difference": -0.095, "mean_absolute_difference_as_percent_of_the_mean_size": 15.4, "mean_absolute_difference_in_changes_between_members_as_percent_of_their_mean_size": 20.0}, "RPBE against r²SCAN+rVV10": {"on_each_member's_sign": {"agree": 2, "disagree": 0}, "on_each_pair's_order": {"agree": 1, "disagree": 0}, "mean_difference": -0.12, "mean_absolute_difference_as_percent_of_the_mean_size": 19.5, "mean_absolute_difference_in_changes_between_members_as_percent_of_their_mean_size": 80.0}}}]}